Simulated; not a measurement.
{"formula": "Mg3Au4Ga2", "space_group": "C2/m", "property": "Bader charges", "method": {"name": "r²SCAN, with Bader's analysis of the density", "program": "our DFT code", "known_error": "In our tests on over 100 crystals, our DFT code's and VASP's mean charges of an element differed by 0.01 e in the median, and by about 0.3 e at most, in perchlorates, where our DFT code's match a calculation with all the electrons."}, "notes": ["A Bader charge is not an oxidation state: in a salt it's usually smaller, and in an alloy it also counts how the atoms share the space.", "Our own script averages the atoms' charges, and gives any maximum of the density on a bond between two like atoms of a non-metal or metalloid to those atoms.", "Electrons between the atoms, as in an electride, count as an atom's unless the density has a maximum there.", "The values leave out spin–orbit coupling."], "values": {"mean_charges_e": {"Mg": 1.62, "Au": -1.41, "Ga": 0.38}, "mean_basin_volumes_Å3": {"Mg": 5.9, "Au": 27.9, "Ga": 16.6}}, "structure": {"cell": {"a": 7.97, "b": 4.571, "c": 9.114, "beta": 101.89}, "sites": [["Mg", "2a", 0, 0, 0], ["Mg", "4i", 0.3861, 0, 0.2218], ["Au", "4i", 0.075, 0, 0.3317], ["Au", "4i", 0.3086, 0, 0.9084], ["Ga", "4i", 0.2418, 0, 0.6069]], "relaxed_in": "r²SCAN", "starting_structure": "a calculated one from the Alexandria database"}, "ground_state": {"method": "r²SCAN", "program": "our DFT code", "energy_above_hull_meV_per_atom": 33, "magnetic_order": "none"}, "run_times": {"this_property": ["Our DFT code, r²SCAN single point with Bader charges (9 atoms, 576 k-points): 15 s on 16 vCPUs (AMD EPYC)."]}}